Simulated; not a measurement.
{"formula": "Y3Sc3ReTe2", "space_group": "P-62m", "property": "orbital make-up of the electronic states", "method": {"name": "r²SCAN, with Löwdin's projections of the states", "program": "our DFT code", "known_error": "In our tests on 61 crystals, our DFT code and VASP agreed within 0.05 eV on a centre and 1 point on a share nine times in ten, but another choice of orbitals often changes a share by 10 to 60% of itself, and typically moves a centre by 0.1 eV, or by 0.3 for an early metal's d and 0.7 for a metal's p."}, "notes": ["Our DFT code projects the states on free atoms' orbitals, made orthogonal by Löwdin's method, and our own script averages over energy, so counts and shares are approximate.", "A shell's centre is the mean energy of the middle 80% of its filled states, over all its element's atoms, and its marks are the means around their 10% and 90% points. Its count includes its share of the bonds, so a formally empty shell has one too.", "Energies are from the Fermi level, and states are counted down to −12 eV, or −17 for Y 4d, Sc 3d, Te 5s and Te 5p. A shell may have gaps between its marks, so its centre is a mean and needn't be a level. Weight in a distant band can pull a mark far out, and the centre too.", "Densities of states are of both spins, and are converged to about 5%, except beside narrow peaks and in dips. Those at the Fermi level are averaged over about 0.1 eV, so beside a steep edge they take in its tail.", "The rest of the states lies in shells that aren't named, such as most elements' outer s, or in no orbital, as between the atoms. Most metals' empty p shells aren't projected on, so their neighbours' counts and shares take in part of that weight.", "The d shells of Y and Sc are wide enough to take in part of the neighbours' states, so their weight in the filled states and at the Fermi level can be too high.", "These states are calculated without spin–orbit coupling, which would split Re 5d and Te 5p."], "structure": {"cell": {"a": 7.926, "c": 4.118}, "sites": [["Y", "3f", 0.3911, 0, 0], ["Sc", "3g", 0.7741, 0, 0.5], ["Re", "1a", 0, 0, 0], ["Te", "2d", "1/3", "2/3", 0.5]], "relaxed_in": "r²SCAN", "starting_structure": "a calculated one from the Open Quantum Materials Database"}, "values": {"filled_shells": {"Y 4d": {"electrons_per_atom": 2.3, "centre_eV": -2.21, "lower_mark_eV": -6.5, "upper_mark_eV": -0.3}, "Sc 3d": {"electrons_per_atom": 1.9, "centre_eV": -1.68, "lower_mark_eV": -4.0, "upper_mark_eV": -0.3}, "Re 5d": {"electrons_per_atom": 6.2, "centre_eV": -2.11, "lower_mark_eV": -2.5, "upper_mark_eV": -1.3}, "Te 5s": {"electrons_per_atom": 1.6, "centre_eV": -12.93, "lower_mark_eV": -13.2, "upper_mark_eV": -12.1}, "Te 5p": {"electrons_per_atom": 4.5, "centre_eV": -4.74, "lower_mark_eV": -5.7, "upper_mark_eV": -3.3}}, "states_at_the_fermi_level_per_eV_per_atom": 0.66, "mean_states_per_eV_per_atom_in_ranges_from_the_fermi_level": {"−1.5 to 0 eV": 0.61, "−0.3 to 0 eV": 0.49, "0 to 0.3 eV": 0.96, "0 to 1.5 eV": 1.02}, "shares_at_the_fermi_level_percent": {"Y 4d": 47, "Sc 3d": 33, "Re 5d": 8, "Te 5p": 1, "the rest": 10}, "states_at_the_fermi_level_per_eV_per_atom_of_its_element": {"Y 4d": 0.93, "Sc 3d": 0.66, "Re 5d": 0.49, "Te 5s": 0.004, "Te 5p": 0.041}}, "ground_state": {"method": "r²SCAN", "program": "our DFT code", "energy_above_hull_meV_per_atom": 0, "magnetic_order": "none"}, "notes_on_the_results": {"notes": ["Within 1.5 eV of the Fermi level the density of states, per eV and atom and averaged over about 0.1 eV, is highest (1.67) at +0.80 eV. Within 1.5 eV of the Fermi level it is lowest (0.25) at −0.65 eV."]}, "run_times": {"this_property": ["Our DFT code, r²SCAN single point with density of states (9 atoms, 225 k-points, 1,600-point k-mesh for the density of states): 42 s on 16 vCPUs (Intel Xeon)."]}}